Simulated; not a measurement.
{"material": "amorphous SiO₂/largely crystalline HfO₂ with an oxide layer of 75% Sn and 25% Tm", "family": "dipole layers between amorphous silica and largely crystalline hafnia", "design": {"dopant": "Sn", "codopant": "Tm", "share": 25}, "added_cations_1e14_per_cm2": {"Sn": 5.44, "Tm": 1.81}, "method": "Learned potentials made this structure. NEP89 quenched the two films, and PET-MAD relaxed them, and then, with every mass set to 25 u, melted the middle of the stack at 5000 K, held it at 3200 K for 4.5 ps, cooled it to 1400 K in 9 ps and then to 100 K, and relaxed it. r²SCAN in our DFT code at 500 eV (PAW, Γ point, dipole correction) then relaxed it for up to 12 steps, towards 0.12 eV/Å. Atoms tagged 0 stayed where the potentials put them, and those tagged 2 moved as one body. The undoped stacks' and crystalline oxides' values were calculated beforehand in our DFT code, with the same PAW files. A threshold shift is the vacuum step of a blank, which is the same stack with a layer of HfO₂, less this stack's. The learned potential is poor for open 4f shells, so it melted Lu in place of Tm, and only the DFT relaxation tells the two apart. There Tm is trivalent, with its 4f electrons held in the core, so their levels are left out of the gap.", "check_against_measurements": "This method missed its check: for six elements, differences between mean shifts were 0.32 V off, where 0.25 was allowed and predicting no change gives 0.44. That supports a large change's direction, and not its size. The other quantities are unchecked. No measured shift was compared for Sn. No measured shift was compared for Tm.", "limits": "There is no silicon channel, gate metal or fixed charge, and the layer was put at the interface by hand. The potentials have no explicit long-range electrostatics. PET-MAD's energies favour large dipoles more than r²SCAN's do, so it probably exaggerates differences between layers. The slab's free faces can set its gap. The melt's height is fixed by an assumed volume for each oxide, which the added thickness mostly repeats.", "note": "This is one small glass. Its step scatters from glass to glass by 0.6 to 1.2 V, depending on the layer, so only the mean of many is a prediction. A state's shares are as our DFT code divides it among the atoms, and another division would give other shares.", "caution": "Some of these results are doubtful; see the notes after them.", "zero_of_the_shifts": "The blank only adds HfO₂ to HfO₂, which should shift nothing, yet its vacuum step lies 0.26 ± 0.05 V from that of the stack with no layer, for an unknown cause. So the zero of these shifts is unsure by about that much, and those from the blank were mostly more negative than the measured ones. This layer's mean shift is negative from the blank and positive from the stack with no layer, so the calculation doesn't show which way it moves a threshold.", "threshold_shift_of_all_cells_V": {"mean": -0.07, "standard_error": 0.075, "cells": 117, "mean_from_the_stack_with_no_layer": 0.19}, "r2SCAN": {"vacuum_step_hafnia_less_silica_eV": -0.277, "slab_gap_eV": 1.94, "highest_filled_state_shares": {"O": 0.96, "Si": 0.0, "Hf": 0.04, "Sn": 0.0, "Tm": 0.0}, "lowest_empty_state_shares": {"O": 0.55, "Si": 0.04, "Hf": 0.03, "Sn": 0.36, "Tm": 0.01}, "threshold_shift_V": -1.363, "largest_force_left_eV_per_angstrom": 0.117, "dopants": {"Sn": {"effective_coordination_number": 4.97, "oxygen_bond_angstrom": 2.038, "share_of_its_oxygens_on_Si": 0.36, "share_of_its_oxygens_on_Hf": 0.6}, "Tm": {"effective_coordination_number": 4.78, "oxygen_bond_angstrom": 2.2, "share_of_its_oxygens_on_Si": 0.3, "share_of_its_oxygens_on_Hf": 0.7}}, "Si_O_Si_bridges": 41, "oxygens_on_one_Si": 14, "O_O_bonds": 0}, "HSE06_on_that_structure": {"vacuum_step_hafnia_less_silica_eV": -0.305, "slab_gap_eV": 2.947}, "structure_from_the_learned_potentials": {"cell_angstrom": [10.5, 10.5, 29.0], "elements": "O O Si O Si O Si O O O O Si O Si O O Si O O O O O O Si O O O O Si O O O Si Si Si O O Si O O Si O Si O O Si Si O O Si O Si Si O Si Si O O O O O O O O O O O Si O O Si Si O O Hf Hf O O O Hf Hf O O O O Hf Hf O Hf O Hf Hf O O O O O O O Hf Hf O O O O O O O O O Hf Hf O O O Hf Hf O O Hf O Hf O O O O Hf O Hf Hf O Hf Hf O O O O O Hf O Hf O O O Sn Sn O O Sn O O O Sn Sn O O O O Tm O Tm Sn O O O O O", "tags": "00001100111011010101000000110000100001011011001110101111010001100100101011122122111212212221211121221111211112211212122221222111222112221212122111111111111111111111111", "positions_angstrom": [[2.664, 7.051, 7.385], [5.564, 3.476, 7.856], [6.219, 0.589, 6.886], [2.446, 10.055, 8.796], [3.248, 4.97, 18.041], [7.688, 5.012, 16.002], [6.163, 3.412, 6.356], [1.375, 8.033, 5.352], [9.827, 9.905, 11.938], [5.484, 8.73, 11.272], [0.4, 1.831, 11.968], [8.824, 4.387, 7.174], [7.121, 10.388, 12.759], [1.75, 3.195, 17.286], [7.292, 1.156, 7.998], [2.028, 3.943, 12.307], [5.41, 6.345, 5.862], [3.922, 7.15, 9.732], [6.736, 7.254, 5.553], [8.651, 1.556, 10.469], [0.376, 8.959, 7.603], [8.032, 5.595, 7.854], [9.531, 3.603, 8.414], [0.558, 3.048, 8.436], [3.46, 4.846, 8.434], [6.916, 9.828, 6.152], [4.975, 6.304, 11.999], [6.032, 1.39, 10.298], [0.179, 8.973, 6.005], [4.008, 6.889, 5.168], [3.392, 2.081, 8.456], [5.607, 4.732, 5.538], [0.721, 3.484, 11.531], [7.649, 8.38, 6.344], [3.836, 6.4, 8.312], [9.908, 4.815, 6.033], [5.872, 1.86, 5.889], [9.973, 0.798, 11.048], [5.21, 6.528, 7.461], [0.85, 8.39, 10.183], [4.987, 2.092, 11.296], [7.77, 8.082, 7.954], [5.22, 7.237, 10.686], [9.008, 6.711, 10.026], [9.162, 8.438, 5.706], [3.307, 0.58, 7.834], [7.835, 6.782, 8.931], [0.177, 0.261, 9.711], [9.933, 4.429, 11.768], [0.934, 4.253, 5.928], [1.666, 7.984, 16.565], [4.21, 3.451, 8.72], [7.404, 0.88, 9.636], [5.556, 2.906, 12.579], [0.948, 9.512, 9.017], [7.004, 9.275, 11.57], [0.987, 2.714, 5.306], [4.45, 3.418, 10.375], [1.383, 4.032, 7.457], [1.86, 5.415, 5.294], [4.829, 0.07, 7.582], [1.065, 3.194, 9.945], [6.948, 7.347, 17.325], [2.594, 0.757, 6.379], [7.766, 3.491, 6.374], [6.478, 6.675, 9.842], [0.278, 0.039, 5.498], [2.464, 6.873, 5.765], [7.531, 9.808, 10.118], [0.528, 1.597, 7.688], [0.534, 8.728, 11.751], [1.073, 1.298, 6.158], [5.83, 2.891, 16.025], [4.834, 10.214, 15.81], [9.188, 5.237, 19.677], [2.427, 8.702, 23.411], [0.956, 8.705, 22.018], [10.259, 0.474, 17.393], [8.927, 8.713, 21.81], [2.428, 1.7, 23.411], [8.794, 8.786, 19.633], [9.904, 10.409, 20.139], [7.849, 6.946, 19.842], [1.281, 10.453, 23.832], [9.88, 0.295, 14.767], [2.428, 5.198, 23.409], [10.344, 3.451, 22.296], [3.39, 2.012, 14.135], [7.681, 5.204, 23.395], [3.726, 6.951, 23.781], [5.09, 6.952, 22.305], [3.673, 1.77, 19.695], [3.724, 10.451, 23.786], [7.364, 4.634, 18.972], [2.725, 6.314, 18.732], [4.497, 8.507, 17.664], [8.927, 1.702, 21.813], [7.628, 0.055, 15.956], [0.959, 5.201, 22.012], [5.088, 10.452, 22.308], [6.226, 6.32, 18.848], [9.815, 8.405, 17.828], [4.508, 10.447, 20.114], [5.205, 5.067, 14.324], [3.673, 8.706, 21.825], [7.237, 9.604, 18.732], [10.336, 6.99, 20.158], [5.177, 3.126, 20.014], [1.86, 9.464, 12.333], [6.203, 8.703, 22.012], [5.092, 3.451, 22.305], [0.32, 9.55, 16.108], [10.1, 3.476, 20.097], [6.205, 1.7, 22.019], [10.108, 5.782, 17.894], [10.346, 6.952, 22.294], [3.759, 8.666, 19.66], [8.978, 6.956, 23.763], [6.535, 10.45, 23.83], [7.68, 8.704, 23.397], [8.931, 5.204, 21.81], [4.269, 1.62, 15.914], [1.28, 3.452, 23.832], [8.976, 10.455, 23.774], [3.677, 1.699, 21.825], [4.795, 1.591, 17.972], [6.987, 3.96, 14.583], [2.469, 1.922, 16.668], [7.682, 1.701, 23.401], [10.342, 10.455, 22.298], [3.725, 3.448, 23.781], [6.402, 9.277, 16.974], [10.368, 1.617, 19.182], [6.205, 5.204, 22.011], [6.536, 3.456, 23.826], [1.283, 6.95, 23.826], [4.988, 7.108, 20.153], [8.976, 3.454, 23.766], [8.954, 1.645, 16.245], [3.677, 5.198, 21.825], [6.219, 3.072, 18.173], [0.959, 1.703, 22.016], [6.537, 6.954, 23.825], [7.97, 2.131, 17.95], [9.034, 6.219, 11.942], [3.434, 8.675, 15.843], [0.046, 7.394, 12.495], [3.756, 1.081, 11.611], [8.295, 9.586, 14.175], [2.132, 10.054, 15.023], [1.742, 1.342, 19.395], [4.14, 7.629, 14.386], [0.968, 7.27, 18.44], [2.501, 0.616, 13.12], [9.567, 8.266, 15.114], [6.891, 8.224, 14.956], [2.646, 3.574, 18.74], [7.738, 7.991, 12.307], [4.023, 4.397, 12.666], [7.626, 5.605, 13.272], [8.781, 6.706, 16.412], [5.916, 6.877, 13.795], [1.913, 8.831, 19.226], [4.872, 4.935, 17.934], [8.456, 2.659, 14.662], [2.383, 4.611, 16.661], [0.167, 2.96, 17.385]]}, "structure_after_r2SCAN": {"cell_angstrom": [10.5, 10.5, 29.0], "elements": "O O Si O Si O Si O O O O Si O Si O O Si O O O O O O Si O O O O Si O O O Si Si Si O O Si O O Si O Si O O Si Si O O Si O Si Si O Si Si O O O O O O O O O O O Si O O Si Si O O Hf Hf O O O Hf Hf O O O O Hf Hf O Hf O Hf Hf O O O O O O O Hf Hf O O O O O O O O O Hf Hf O O O Hf Hf O O Hf O Hf O O O O Hf O Hf Hf O Hf Hf O O O O O Hf O Hf O O O Sn Sn O O Sn O O O Sn Sn O O O O Tm O Tm Sn O O O O O", "tags": "00001100111011010101000000110000100001011011001110101111010001100100101011122122111212212221211121221111211112211212122221222111222112221212122111111111111111111111111", "positions_angstrom": [[2.664, 7.051, 7.385], [5.564, 3.476, 7.856], [6.219, 0.589, 6.886], [2.446, 10.055, 8.796], [3.324, 4.9, 17.653], [7.823, 4.866, 15.808], [6.163, 3.412, 6.356], [1.375, 8.033, 5.352], [9.834, 9.858, 11.899], [5.487, 8.661, 11.254], [0.441, 1.803, 11.95], [8.824, 4.387, 7.174], [7.115, 10.379, 12.639], [1.818, 3.1, 16.975], [7.292, 1.156, 7.998], [1.946, 4.01, 12.285], [5.41, 6.345, 5.862], [3.928, 7.147, 9.722], [6.736, 7.254, 5.553], [8.675, 1.53, 10.469], [0.376, 8.959, 7.603], [8.032, 5.595, 7.854], [9.531, 3.603, 8.414], [0.558, 3.048, 8.436], [3.46, 4.846, 8.434], [6.916, 9.828, 6.152], [5.002, 6.188, 11.944], [6.07, 1.435, 10.276], [0.179, 8.973, 6.005], [4.008, 6.889, 5.168], [3.392, 2.081, 8.456], [5.607, 4.732, 5.538], [0.685, 3.487, 11.498], [7.649, 8.38, 6.344], [3.836, 6.4, 8.312], [9.908, 4.815, 6.033], [5.872, 1.86, 5.889], [9.99, 0.765, 11.034], [5.21, 6.528, 7.461], [0.869, 8.345, 10.132], [5.028, 2.126, 11.274], [7.77, 8.082, 7.954], [5.228, 7.166, 10.674], [9.061, 6.716, 9.95], [9.162, 8.438, 5.706], [3.307, 0.58, 7.834], [7.842, 6.782, 8.915], [0.192, 0.24, 9.703], [9.869, 4.392, 11.681], [0.934, 4.253, 5.928], [1.731, 7.966, 16.229], [4.21, 3.451, 8.72], [7.419, 0.882, 9.623], [5.626, 2.924, 12.558], [0.961, 9.495, 9.006], [6.998, 9.243, 11.48], [0.987, 2.714, 5.306], [4.456, 3.422, 10.365], [1.383, 4.032, 7.457], [1.86, 5.415, 5.294], [4.829, 0.07, 7.582], [1.071, 3.16, 9.937], [6.953, 7.275, 17.039], [2.594, 0.757, 6.379], [7.766, 3.491, 6.374], [6.502, 6.637, 9.83], [0.278, 0.039, 5.498], [2.464, 6.873, 5.765], [7.499, 9.801, 10.034], [0.528, 1.597, 7.688], [0.582, 8.699, 11.697], [1.073, 1.298, 6.158], [5.914, 2.808, 15.759], [4.934, 10.194, 15.438], [9.239, 5.173, 19.347], [2.467, 8.641, 23.068], [0.996, 8.644, 21.674], [10.305, 0.427, 17.156], [8.967, 8.652, 21.467], [2.469, 1.639, 23.067], [8.861, 8.71, 19.324], [9.975, 10.325, 19.824], [7.905, 6.878, 19.508], [1.321, 10.392, 23.488], [9.995, 0.32, 14.54], [2.468, 5.137, 23.065], [10.385, 3.39, 21.952], [3.353, 2.201, 13.946], [7.722, 5.142, 23.052], [3.766, 6.889, 23.438], [5.131, 6.891, 21.962], [3.715, 1.708, 19.371], [3.765, 10.39, 23.443], [7.416, 4.549, 18.695], [2.799, 6.268, 18.29], [4.532, 8.561, 17.354], [8.968, 1.641, 21.47], [7.739, 0.029, 15.731], [1.0, 5.139, 21.669], [5.129, 10.391, 21.965], [6.277, 6.226, 18.558], [9.86, 8.333, 17.493], [4.546, 10.391, 19.778], [5.281, 5.071, 14.325], [3.713, 8.645, 21.482], [7.309, 9.545, 18.446], [10.393, 6.932, 19.814], [5.218, 3.07, 19.685], [1.874, 9.518, 12.214], [6.243, 8.642, 21.669], [5.132, 3.39, 21.962], [0.375, 9.532, 15.883], [10.162, 3.435, 19.76], [6.245, 1.639, 21.675], [10.168, 5.719, 17.555], [10.386, 6.891, 21.951], [3.792, 8.615, 19.346], [9.018, 6.894, 23.42], [6.575, 10.389, 23.487], [7.72, 8.642, 23.054], [8.971, 5.143, 21.467], [4.345, 1.568, 15.655], [1.321, 3.391, 23.489], [9.016, 10.394, 23.43], [3.717, 1.638, 21.481], [4.881, 1.5, 17.663], [7.057, 3.89, 14.347], [2.544, 1.788, 16.446], [7.723, 1.64, 23.058], [10.383, 10.394, 21.955], [3.765, 3.386, 23.438], [6.466, 9.238, 16.702], [10.39, 1.554, 18.921], [6.245, 5.142, 21.668], [6.576, 3.394, 23.483], [1.324, 6.888, 23.483], [5.022, 7.052, 19.804], [9.016, 3.393, 23.423], [9.086, 1.675, 15.974], [3.717, 5.137, 21.482], [6.306, 2.995, 17.878], [0.999, 1.642, 21.673], [6.577, 6.893, 23.482], [8.076, 2.082, 17.69], [9.074, 6.235, 11.846], [3.488, 8.704, 15.568], [0.132, 7.336, 12.413], [3.814, 1.092, 11.58], [8.377, 9.613, 13.973], [2.212, 10.126, 14.812], [1.778, 1.326, 19.072], [4.172, 7.606, 14.151], [1.022, 7.193, 18.094], [2.422, 0.734, 12.986], [9.638, 8.28, 14.828], [6.991, 8.19, 14.757], [2.692, 3.548, 18.408], [7.816, 7.995, 12.165], [3.946, 4.301, 12.824], [7.669, 5.612, 13.146], [8.806, 6.672, 16.094], [5.953, 6.836, 13.686], [1.95, 8.76, 18.88], [4.944, 4.852, 17.59], [8.497, 2.57, 14.341], [2.481, 4.476, 16.27], [0.226, 2.899, 17.014]]}, "notes_on_the_results": {"known_limit": "Where our DFT code holds a lanthanide's 4f shell in the core, it uses pslibrary's PAW files with an added f projector. That projector was set by agreement with VASP, so a repeat in VASP isn't wholly independent. "}, "run_times": ["melt and quench of 2 cells with the learned potential PET-MAD, 64 runs (167 atoms): 2,134 to 5,450 s each on 4 vCPUs (AMD EPYC, Intel Xeon).", "r²SCAN relaxation in our DFT code, 127 runs (167 atoms): 148 to 1,973 s each on 16 vCPUs (AMD EPYC, Intel Xeon).", "HSE06 single point in our DFT code, 4 runs (167 atoms): 492 to 807 s each on 16 vCPUs (AMD EPYC)."]}